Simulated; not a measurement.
{"formula": "MnS2", "space_group": "Pa-3", "property": "the elastic constants, and the bulk, shear and Young's moduli, in HSE06+D3", "method": {"name": "small strains in HSE06, starting from the crystal as relaxed in HSE06+D3", "program": "dft", "run_in": "HSE06+D3", "as_run": ["The DFT code strained the relaxed crystal in HSE06+D3. Its stresses aren't corrected for its coarse k-mesh, since we make no such correction for a magnetic insulator."], "in_general": "The crystal is relaxed in HSE06, with D3 dispersion if its ground state is in HSE06+D3 or has layers, chains or molecules, and strained slightly along each independent direction, in its magnetic order. Each cell's atoms are relaxed on a coarse k-mesh, and r²SCAN's change of stress on a fine one corrects for that, except in magnetic, correlated or nearly gapless insulators. The moduli are Hill's means at 0 K. The DFT code relaxes the crystal and each strained cell's atoms, and gives the stresses. Our own scripts combine them and fit the constants."}, "notes": ["The DFT code strained the relaxed crystal in HSE06+D3. Its stresses aren't corrected for its coarse k-mesh, since we make no such correction for a magnetic insulator."], "caution": "Some of these results are doubtful; see the notes after them.", "structure": {"cell": {"a": 6.001}, "sites": [["Mn", "4a", 0, 0, 0], ["S", "8c", 0.4006, 0.4006, 0.4006]], "relaxed_in": "HSE06+D3", "starting_structure": "a measured one from the Crystallography Open Database"}, "values": {"bulk_modulus_in_HSE06+D3_in_GPa": 73, "shear_modulus_in_HSE06+D3_in_GPa": 41, "Young's_modulus_in_HSE06+D3_in_GPa": 104}, "notes_on_the_results": {"notes": ["Elastic constants in GPa (atoms relaxed under strains of about 1%, averaged over magnetic domains): C₁₁ = 138, C₁₂ = 41.4, C₄₄ = 37.1.", "A polycrystal, by Hill's mean: bulk modulus 73.4 GPa, shear modulus 41.1 GPa, Young's modulus 104 GPa, Poisson's ratio 0.26."], "on_the_method": {"caveats": ["D3's coefficients change steeply with this crystal's size, which may have given it a false cell, energy, modulus or magnetic order."]}}, "run_times": {"this_calculation": ["HSE06+D3 relaxation in a fixed cell for the elastic constants, 7 runs (24 atoms, 18 k-points, spin-polarised): from 14 min (3 steps) to 34 min (8 steps) on 16 vCPUs, summing to 2.2 h."]}}